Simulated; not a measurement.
{"formula": "La2Ti2O7", "space_group": "Fd-3m", "property": "Seebeck coefficient against doping and temperature", "of": {"carriers": "holes"}, "method": {"name": "Boltzmann equation at a constant relaxation time, on r²SCAN's bands with spin–orbit coupling", "program": "The DFT code and BoltzTraP2 26.3.1", "known_error": "In our only tests with gaps over 1 eV in r²SCAN, on three oxides and TiCoSb, whose gaps reach 2.2 eV, it fell short of all 14 measured coefficients, typically by a third."}, "notes": ["BoltzTraP2 interpolated the bands from 36 k-points that symmetry leaves distinct, and misses further points near the edges by about 4 meV.", "Each mass is that of one parabolic band with as many holes and the same conductivity or Seebeck coefficient.", "While one sign of carrier conducts, the coefficient depends on how the relaxation time changes with energy, and not on its length. The second set of values has scattering in proportion to the density of states, which in doped crystals missed measurements by more, nearly always falling short, and sometimes had the wrong sign.", "Doping only moves the Fermi level in the static crystal's bands, which is crude at 10²¹ per cm³. Phonon drag and polarons are left out, and whether the crystal can be so doped or so heated isn't calculated.", "The remaining notes are on the crystal's structure and ground state.", "In a wide-gap oxide of Ti, V, Nb, Ta, Mo or W, the gap in r²SCAN is typically 0 to 15% below the measured edge of absorption, by our tests."], "caution": "Some of these results are doubtful; see the notes after them.", "values": {"net_doping_per_cm3": [1e+18, 1e+19, 1e+20, 1e+21], "seebeck_coefficient_microvolt_per_K": {"300 K": [634, 438, 262, 133], "600 K": [767, 569, 373, 186], "900 K": [810, 612, 414, 218]}, "seebeck_coefficient_with_scattering_by_density_of_states_microvolt_per_K": {"300 K": [497, 302, 125, 20], "600 K": [648, 450, 256, 92], "900 K": [726, 528, 332, 148]}, "conductivity_over_relaxation_time_1e18_per_ohm_m_s": {"300 K": [0.022, 0.22, 2.1, 17], "600 K": [0.013, 0.13, 1.3, 11], "900 K": [0.0092, 0.092, 0.91, 8.3]}, "fermi_level_below_the_valence_band_top_eV": {"300 K": [-0.11, -0.05, 0.02, 0.1], "600 K": [-0.32, -0.2, -0.08, 0.05], "900 K": [-0.55, -0.38, -0.2, -0.01]}, "conductivity_mass_in_electron_masses": {"300 K": [1.3, 1.3, 1.3, 1.7], "600 K": [2.1, 2.1, 2.1, 2.5], "900 K": [3.1, 3.1, 3.1, 3.4]}, "seebeck_mass_in_electron_masses": {"300 K": [3.0, 3.0, 3.5, 5.2], "600 K": [4.2, 4.2, 4.2, 4.3], "900 K": [3.9, 3.9, 3.9, 3.7]}, "highest_power_factor_over_relaxation_time_1e10_W_per_m_K2_s": {"300 K": 29, "600 K": 40, "900 K": 39}, "doping_at_that_power_factor_per_cm3": {"300 K": 1e+21, "600 K": 1e+21, "900 K": 1e+21}, "seebeck_coefficient_at_that_power_factor_microvolt_per_K": {"300 K": 135, "600 K": 186, "900 K": 218}, "gap_of_these_bands_eV": 3.26}, "structure": {"origin_choice": 2, "cell": {"a": 10.428}, "sites": [["La", "16c", 0, 0, 0], ["Ti", "16d", 0.5, 0.5, 0.5], ["O", "8a", 0.125, 0.125, 0.125], ["O", "48f", 0.428, 0.125, 0.125]], "relaxed_in": "r²SCAN", "starting_structure": "a calculated one from the Open Quantum Materials Database"}, "ground_state": {"method": "r²SCAN", "program": "dft", "energy_above_hull_meV_per_atom": 62, "magnetic_order": "none"}, "notes_on_the_results": {"notes": ["The bands have a gap of 3.26 eV, against a gap of 3.27 eV without spin–orbit coupling. r²SCAN puts empty f bands too low and filled ones too high, so these results would be unreliable if the narrow f bands of La lay near a band edge, which this calculation doesn't tell.", "Within 0.3 eV of their top, the valence bands have maxima at Γ (one valley, shared by 2 bands), at Γ (one valley, 0.03 eV lower) and at X (3 valleys, shared by 2 bands, 0.09 eV lower). Valleys with a barrier of under 15 meV between them count as one.", "The highest power factor is sought among the dopings of 10¹⁷ to 10²¹ per cm³ that give the coefficient the carriers' own sign, and leave the Fermi level within 0.5 eV of the gap. At 600 and 900 K it is still rising at one of those limits.", "The remaining notes are on the crystal's structure and ground state.", "The crystal lies 62 meV per atom above another structure of this formula, a measured one (COD 1001022) in space group P2_1."]}, "run_times": {"this_property": ["r²SCAN+SOC single point with band energies, 3 runs (22 atoms, 3×3×3 k-mesh): from 12 s (bands at 7 k-points) to 48 s (bands at 47 k-points) on 16 vCPUs (Intel Xeon), summing to 81 s.", "BoltzTraP2, band interpolation and Boltzmann transport (22 atoms, 26 bands, 36 irreducible k-points): 4 s on 4 vCPUs (AMD EPYC).", "BoltzTraP2, band interpolation and search for valleys (22 atoms, 26 bands, 36 irreducible k-points): 2 s on 4 vCPUs (AMD EPYC).", "Together these used 22 vCPU-minutes."]}}